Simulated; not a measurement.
{"formula": "V3WFe2", "space_group": "P4/mmm", "property": "magnetic ground state among collinear orders", "method": {"name": "r²SCAN", "program": "dft", "known_error": "On metals of V to Ni other than oxides and halides in our tests, it told rightly whether a magnet has a net moment or is an antiferromagnet in 82 of 96, made strong magnets' net moments 14% too large on average, and gave moments to 13 of 22 that have no magnetic order. Its competing phases and elements may have used any of our builds. Put on one zero, their energies agreed within 0.13 meV per atom in nine of ten, but about one magnetic run in fifty ended in another state."}, "notes": ["The moments are spins alone, and a site's is that within a sphere whose radius is about 0.4 of its atom's shortest bond.", "A label such as V1 counts that element's sites, in the structure's order.", "The values with spin–orbit coupling rest on a further run, with no atom moved and the spins started along c. All the others leave it out.", "The polarisation is averaged over about 0.1 eV.", "Moments that are too large can reverse the polarisation's sign, as they do in iron.", "r²SCAN puts the magnetic metals Cr, Fe and Co too low in energy beside many of their compounds, so one that has been made can seem unstable, most of all where that element is among its competing phases.", "In our tests r²SCAN made most magnetic metals' net moments too large, a few by over half. A weak moment can be several times too large, and even a large one may not be real."], "caution": "Some of these results are doubtful; see the notes after them.", "values": {"magnetic_order": "ferrimagnetic", "kind_of_order_is_decided_in_this_method": true, "net_moment_μB_per_formula_unit": 1.58, "magnetisation_T": 0.23, "site_moments_μB": {"V1": -1.48, "V2": -0.74, "W": 0.28, "Fe": 2.5}, "spin_polarisation_at_fermi_level_percent": 30, "with_spin_orbit": {"sizes_of_spin_moments_μB": {"V": {"from": 0.81, "to": 1.55}, "W": 0.28, "Fe": 2.47}, "net_spin_moment_μB_per_formula_unit": 1.26}, "without_it_on_the_same_k_points": {"sizes_of_spin_moments_μB": {"V": {"from": 0.82, "to": 1.56}, "W": 0.29, "Fe": 2.47}, "net_spin_moment_μB_per_formula_unit": 1.21}, "list_of_orders": [{"order": "the ground state's order (spins opposed in all of the Fe–V1 pairs at 2.57 Å, all of the Fe–V2 pairs at 2.58 Å, none of the Fe–Fe pairs at 2.89 Å, none at 3.00 Å, none of the V2–V2 pairs at 3.05 Å and none of the Fe–Fe pairs at 5.98 Å)", "energy_meV_per_magnetic_atom": 0}, {"order": "spins opposed in all of the Fe–V1 pairs at 2.57 Å, all of the Fe–V2 pairs at 2.58 Å, none of the Fe–Fe pairs at 2.89 Å, none at 3.00 Å, all of the V2–V2 pairs at 3.05 Å and all of the Fe–Fe pairs at 5.98 Å", "energy_meV_per_magnetic_atom": 9.4}, {"order": "spins opposed in all of the Fe–V2 pairs at 2.58 Å, all of the Fe–Fe pairs at 2.89 Å, none at 3.00 Å, all of the V2–V2 pairs at 3.05 Å and all of the Fe–Fe pairs at 5.98 Å (0.8 μB on only 2/3 of the V)", "energy_meV_per_magnetic_atom": 70}]}, "structure": {"cell": {"a": 3.005, "c": 8.868}, "sites": [["V", "1a", 0, 0, 0], ["V", "2g", 0, 0, 0.3278], ["W", "1d", 0.5, 0.5, 0.5], ["Fe", "2h", 0.5, 0.5, 0.163]], "relaxed_in": "r²SCAN", "starting_structure": "a calculated one from the Alexandria database"}, "ground_state": {"method": "r²SCAN", "program": "dft", "energy_above_hull_meV_per_atom": 62}, "notes_on_the_results": {"notes": ["By their coarse meshes of k-points, the list's energies can be several meV off.", "Spins are opposed in all of the Fe–V1 pairs at 2.57 Å and in all of the Fe–V2 pairs at 2.58 Å.", "This is the lowest state found from 30 collinear starts. The list's distances and energies, per V or Fe atom, are from rougher runs with fewer k-points, on the structure relaxed from parallel spins. Some spins of a parallel start turned over by themselves, so there is no relaxed parallel state to compare with. The list leaves out further states, from +102 up."]}}